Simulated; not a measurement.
{"formula": "LiSrCeS3", "space_group": "Pnma", "property": "magnetic ground state among collinear orders", "method": {"name": "r²SCAN", "program": "dft", "known_error": "On compounds of Ce, Yb and the actinides in our tests, it told rightly whether a magnet has a net moment or is an antiferromagnet in 29 of 41, and gave moments to 30 of 43 that have no magnetic order. Its competing phases and elements may have used any of our builds. Put on one zero, their energies agreed within 0.13 meV per atom in nine of ten, but about one magnetic run in fifty ended in another state."}, "notes": ["The moments are spins alone, and a site's is that within a sphere whose radius is about 0.4 of its atom's shortest bond.", "r²SCAN leaves the 4f electron of trivalent Ce at the Fermi level, which can make an insulator a metal. A partly filled 4f shell has several states in r²SCAN, and a calculation can end in one that is up to 0.1 eV per atom above the lowest.", "The moment on Ce is the spin alone, without the orbital moment, which opposes the spin and is usually larger."], "caution": "Some of these results are doubtful; see the notes after them.", "structure": {"cell": {"a": 11.224, "b": 4.186, "c": 11.498}, "sites": [["Li", "4c", 0.249, 0.25, 0.2114], ["Sr", "4c", 0.3211, 0.25, 0.4936], ["Ce", "4c", 0.4927, 0.25, 0.819], ["S", "4c", 0.0497, 0.25, 0.1448], ["S", "4c", 0.2263, 0.25, 0.8029], ["S", "4c", 0.3853, 0.25, 0.0566]], "relaxed_in": "r²SCAN", "starting_structure": "a calculated one from the Open Quantum Materials Database"}, "values": {"magnetic_order": "antiferromagnetic", "kind_of_order_is_decided_in_this_method": false, "net_moment_μB_per_formula_unit": 0.0, "site_moments_μB": {"Ce": [0.99, -0.99]}, "list_of_orders": [{"order": "the ground state's order (spins opposed in all of the Ce–Ce pairs at 4.20 Å, half at 4.64 Å and half at 5.83 Å)", "energy_meV_per_magnetic_atom": -0.7}, {"order": "spins opposed in all of the Ce–Ce pairs at 4.20 Å, half at 4.64 Å and none at 5.83 Å", "energy_meV_per_magnetic_atom": -0.6}, {"order": "spins opposed in all of the Ce–Ce pairs at 4.20 Å, half at 4.64 Å and all at 5.83 Å", "energy_meV_per_magnetic_atom": -0.4}, {"order": "spins opposed in half of the Ce–Ce pairs at 4.20 Å, 1/4 at 4.64 Å and half at 5.83 Å", "energy_meV_per_magnetic_atom": -0.4}, {"order": "parallel spins", "energy_meV_per_magnetic_atom": 0}]}, "ground_state": {"method": "r²SCAN", "program": "dft", "energy_above_hull_meV_per_atom": 0}, "notes_on_the_results": {"notes": ["By their coarse meshes of k-points, the list's energies can be several meV off.", "The lowest orders that were compared lie within 1 meV per magnetic atom of each other, so in this method the crystal would order only below about 10 K, if at all, unless other pairs of spins couple more strongly.", "The magnetic order is undecided, since the states that were compared may fill their orbitals differently. The values are for the one that ends lowest. Spins are opposed in all of the Ce–Ce pairs at 4.19 Å and in half at 4.66 Å. The spins form (110) layers 2.0 Å apart, two up and two down. The pairs that S bridges at over 140° are Ce–S–Ce at 5.83 Å (155°), half opposed.", "This is the lowest state found from 13 collinear starts. The list's distances and energies, per Ce, are from rougher runs with fewer k-points, on the structure relaxed from parallel spins. With the two compared states relaxed and with the full k-points, this state lies 66 meV per Ce below parallel spins. The list leaves out further states, from +0.1 up.", "In our runs on such 4f spins, the parallel order and the best opposed one mostly lie within a few meV, so a difference this large probably comes from another filling of the 4f orbitals. So the order is in doubt.", "Beside the open 4f shell of trivalent Ce, the gap in r²SCAN usually opens at the 4f levels, and one of this size was typically a third of HSE06's in our tests."]}}